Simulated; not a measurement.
{"formula": "K2VI4Br2", "space_group": "C2/m", "property": "electric field gradients and quadrupole couplings", "method": {"name": "r²SCAN+U+rVV10 (U = 1 eV on V)", "program": "dft", "known_error": "In our tests on 74 crystals, none a known magnet or with a U, 83 quadrupole couplings lay typically 10% from the measured ones, but small ones can be far off, and in four salts with nearly degenerate d orbitals Fe's Mössbauer splittings were mostly 1.6 to 3 times too large."}, "notes": ["The gradients are for atoms at rest. Vzz is the tensor's principal value of largest size. A coupling is the size of eQVzz/h, for the isotope's tabulated quadrupole moment Q (Stone, IAEA, INDC(NDS)-0833, 2021).", "Spin–orbit coupling is left out, which can move the gradients at and beside I. In our tests it moved some heavy elements' by next to nothing, and Bi's in Bi₂Se₃ by over half.", "The gradients are those of the magnetic state, whose order, uneven filling of the orbitals or slight distortion can give a site a gradient or an asymmetry that the structure's symmetry forbids. Where it makes a site's atoms differ, the largest is given. An NQR line leaves out the hyperfine field of that order, which would split it.", "The remaining notes are on the crystal's structure and ground state.", "The ground state's two gaps alone don't show whether spin–orbit coupling has inverted the bands.", "In our tests on five chlorides and bromides, the gap in r²SCAN with a U was up to 1.5 eV too narrow.", "r²SCAN+U+rVV10 can choose the wrong magnetic order, or give one to a crystal that really has none.", "A U can give moments to a compound with one d electron that really has none, as it does the metal SrVO₃, and VO₂, whose ions really pair."], "caution": "Some of these results are doubtful; see the notes after them.", "values": {"sites": {"K": {"Vzz_1e21_V_per_m2": -0.31, "asymmetry": 0.9, "isotope": "39K", "quadrupole_coupling_size_MHz": 0.453, "highest_NQR_line_MHz": 0.255}, "V": {"Vzz_1e21_V_per_m2": 4.48, "asymmetry": 0.02, "isotope": "51V", "quadrupole_coupling_size_MHz": 5.63, "highest_NQR_line_MHz": 1.21}, "I": {"Vzz_1e21_V_per_m2": 36.0, "asymmetry": 0.04, "isotope": "127I", "quadrupole_coupling_size_MHz": 599, "highest_NQR_line_MHz": 180}, "Br": {"Vzz_1e21_V_per_m2": 18.5, "asymmetry": 0.02, "Vzz_axis": "towards a neighbouring V", "isotope": "79Br", "quadrupole_coupling_size_MHz": 138, "highest_NQR_line_MHz": 69.2}}}, "structure": {"cell": {"a": 12.575, "b": 8.106, "c": 8.118, "beta": 130.73}, "sites": [["K", "4i", 0.2494, 0, 0.782], ["V", "2a", 0, 0, 0], ["I", "8j", 0.0266, 0.241, 0.2662], ["Br", "4i", 0.2502, 0, 0.215]], "relaxed_in": "r²SCAN+U+rVV10 (U = 1 eV on V)", "starting_structure": "a calculated one, made by putting other elements into a structure from the Materials Project or the Crystallography Open Database and relaxing it with the learned potential PET-OMat"}, "ground_state": {"method": "r²SCAN+U+rVV10", "program": "dft", "energy_above_hull_meV_per_atom": 84, "magnetic_order": "ferromagnetic", "kind_of_order_is_decided_in_this_method": false}, "notes_on_the_results": {"notes": ["By Löwdin's projections, Br's p orbital along the axis of Vzz holds 1.67 electrons, and the two across it 1.84 each on average. These counts move charge from anions to cations, so they compare only between sites with like neighbours, and to about 0.03 electron. In our tests an imbalance of under 0.2 electron followed the gradient poorly.", "Where the asymmetry is near 1, Vzz's sign and axis say little.", "The remaining notes are on the crystal's structure and ground state.", "The magnetic order is undecided, since the lowest states are too close to rank with confidence. The spins lie 7.4 Å or more apart and hardly couple, so they would be paramagnetic at all but the lowest temperatures.", "The electrons with a U may settle in several states, and this is the lowest that a search found in this cell."]}, "run_times": {"this_property": ["r²SCAN+U+rVV10 single point with electric field gradients (9 atoms, 128 k-points, spin-polarised): 35 s on 16 vCPUs (Intel Xeon).", "r²SCAN+U+rVV10 single point (9 atoms, 128 k-points, spin-polarised): 61 s on 16 vCPUs (Intel Xeon).", "Together these used 26 vCPU-minutes."]}}